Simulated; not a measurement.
{"formula": "CaCrO4", "space_group": "I4_1/amd", "property": "point defect", "of": {"defect": "Mn on Ca's site"}, "method": {"name": "DD-RSH-CAM supercell at one k-point, with the atoms held where r²SCAN left them after a search in PBEsol, and corrected for its size", "program": "VASP 6.6.1, with our DFT code for the band gap and the permittivities, and pydefect 0.10.1 for the correction", "known_error": "Only four levels of V to Ni in semiconductors were checked, which were 0.5 eV from measured ones on average and up to 1.2."}, "notes": ["Charges from +3 to −1 were calculated, in a supercell of 48 atoms whose images lie 9.6 Å apart. There, at one mean-value k-point, away from Γ, VASP relaxed 33 defect structures with PBEsol, and then, with r²SCAN, the best at each charge that the defect held. A relaxation stops, often at its first step in the second functional, once it is predicted to gain under 4 meV more in the first or 8 meV in the second, and that gain is counted. One that runs out of steps may have up to 50 meV left. The size correction (after Kumagai and Oba) uses a static permittivity of 7.0 to 9.9 by axis.", "Where Mn has a partly filled d or f shell, its levels are less sure, since its structures and spins come from semilocal functionals, and a hybrid too can misplace such a shell.", "Only the nearest neighbours are listed, so longer bonds may be left out.", "The remaining notes are on the crystal's structure and ground state.", "In a chromate or an alkali metal's vanadate, the gap in r²SCAN can be too wide, as four were by 15 to 23% in our tests."], "caution": "Some of these results are doubtful; see the notes after them.", "values": {"host_band_gap_eV": 5.56, "stable_charges": [1, 0], "transition_levels": [{"charges": "+1/0", "above_valence_band_eV": 2.23, "below_conduction_band_eV": 3.33}]}, "structure": {"origin_choice": 2, "cell": {"a": 7.23, "c": 6.254}, "sites": [["Ca", "4a", 0, 0.75, 0.125], ["Cr", "4b", 0, 0.25, 0.375], ["O", "16h", 0, 0.0702, 0.2154]], "relaxed_in": "r²SCAN", "starting_structure": "a measured one from the Crystallography Open Database"}, "ground_state": {"method": "r²SCAN", "program": "our DFT code", "energy_above_hull_meV_per_atom": 0, "magnetic_order": "none"}, "notes_on_the_results": {"notes": ["VASP then ran DD-RSH-CAM on three of the defect's structures and on the perfect cell, with the atoms held. Those are the states that were stable in r²SCAN or might become so, with any other spin that lay lowest in PBEsol but that neither of the two could hold, and the hybrid hasn't tested any other charge. The valence-band top is the perfect cell's highest level, moved by r²SCAN's step from its k-point to the true top, and the gap of 5.6 eV is DD-RSH-CAM's by our DFT code. DD-RSH-CAM's share of exact exchange falls from 100% at short range to 29% at long range, which is the inverse of the crystal's electronic permittivity, and is half way between at 0.3 Å. Where a band edge is made of d levels whose shell isn't full, DD-RSH-CAM's gap can be far too wide: by 1 to 3 eV in the monoxides from MnO to NiO (Liu et al., 2020, J. Phys.: Condens. Matter 32, 015502). In our tests it is 0.7 eV too wide in TiO₂, whose shell is empty, and in LiCoO₂, whose cobalt has no moment, it is 6.5 eV where HSE06 gives 4.2.", "As the Fermi level rises through the gap, the defect's charge goes from +1 to 0. (+1/0) lies 2.23 eV above the valence-band top and 3.33 eV below the conduction-band bottom. No negative state was found to be stable in the gap.", "Counting from the valence-band top, the study from r²SCAN's energies, in HSE06's gap of 3.7 eV, has (+2/+1) at 0.29 eV; (+1/0) at 1.84 eV. That puts (+2/+1) 3.41 eV and (+1/0) 1.86 eV below HSE06's conduction-band bottom.", "At a charge of +1, with four unpaired electrons and 94% of the atoms' spin on one Mn, it has 4 O at 1.86 to 1.89 Å, where Ca had 8 O at 2.38 to 2.49 Å (of which 4 O are now 3.24 Å away), and lies 1.1 Å off the site. At a charge of 0, with five unpaired electrons and 94% of the atoms' spin on one Mn, it has 6 O at 2.18 to 2.35 Å, where Ca had 8 O at 2.38 to 2.49 Å (of which 2 O are now 2.71 Å away).", "At a charge of +2, DD-RSH-CAM leaves a force of 3.3 eV/Å, net of any in the perfect cell, on an atom of a localised state that misses being stable by 0.12 eV, so that state might gain up to some tenths of an eV by relaxing."]}, "run_times": {"this_property": ["Our DFT code, r²SCAN DFPT permittivity and Born charges with their ground state (12 atoms, 5×5×5 k-mesh, further k-points of its own for the field's response): 8 s on 16 vCPUs (AMD EPYC).", "Our DFT code, RPA@r²SCAN dielectric matrix at one q-point with its ground state (12 atoms, 4 k-points, 682 empty bands, 150 eV screening cutoff): 14 s on 16 vCPUs (Intel Xeon).", "Our DFT code, DD-RSH-CAM single point (12 atoms, 4×4×4 k-mesh): 33 s on 16 vCPUs (Intel Xeon).", "Our DFT code, r²SCAN single point (12 atoms, 4×4×4 k-mesh): 8 s on 4 vCPUs (Intel Xeon Platinum 8488C).", "Our DFT code, HSE06 single point (12 atoms, 4×4×4 k-mesh): 18 s on 16 vCPUs (Intel Xeon).", "Our DFT code, r²SCAN single point with band energies (12 atoms, 5×5×5 k-mesh, bands at 4 k-points): 8 s on 4 vCPUs (Intel Xeon).", "Our DFT code, r²SCAN DFPT Γ-point phonons, permittivity and Born charges with their ground state (12 atoms, 5×5×5 k-mesh, further k-points of its own for the field's response): 21 s on 16 vCPUs (AMD EPYC).", "pydefect, finite-size charge corrections, 35 runs: 1 to 3 s each on 4 vCPUs, summing to 69 s.", "Its runs, timed or not, include those on the perfect crystal, and the semilocal search for the defect's structures."]}}